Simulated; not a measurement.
{"formula": "Ra2YbB6O12", "space_group": "R-3", "property": "band gap", "method": {"name": "HSE06, without phonons or spin–orbit coupling, but for the values that name the coupling", "program": "dft", "known_error": "In our tests on two compounds of divalent ytterbium, HSE06's gap without spin–orbit coupling was 0.3 and 0.85 eV narrower than the measured one."}, "notes": ["The change that spin–orbit coupling makes to the gap is from HSE06 made self-consistent with it.", "HSE06 puts ytterbium's filled 4f levels too high, so a gap that starts from them is too narrow, and far too narrow with the coupling.", "Coordinates of k are in the reciprocal axes of the conventional cell.", "The remaining notes are on the crystal's structure and ground state.", "Nearly all the compounds of Ra from which the hull is built are copies of like elements' compounds, so a missing competing phase is likelier than usual.", "r²SCAN binds trivalent Yb too weakly, by about 0.6 eV for each Yb atom beyond its usual error, and divalent YbCl₂ by 0.4, in our tests against measurement."], "caution": "The crystal's structure or ground state is in some doubt; see the notes after the results.", "structure": {"cell": {"a": 7.296, "c": 17.772}, "sites": [["Ra", "6c", 0, 0, 0.2119], ["Yb", "3a", 0, 0, 0], ["B", "18f", 0.0498, 0.216, 0.5845], ["O", "18f", 0.01, 0.7573, 0.086], ["O", "18f", 0.0475, 0.2082, 0.4137]], "relaxed_in": "r²SCAN", "starting_structure": "a guess, made by putting other elements into another crystal's structure, with its cell estimated from like compounds, by learned potentials and a fit to DFT's volumes"}, "values": {"band_gap_eV": 1.54, "gap_type": "indirect, but nearly direct", "valence_top_at": "zone-boundary point k = (0.5, 0, 0.5)", "conduction_bottom_at": "Γ", "least_direct_gap_eV": 1.55, "least_direct_gap_at": "Γ", "band_gap_with_spin_orbit_eV": 0.94, "gap_type_with_spin_orbit": "direct, or nearly so", "least_direct_gap_with_spin_orbit_eV": 0.94}, "ground_state": {"method": "r²SCAN", "program": "dft", "energy_above_hull_meV_per_atom": 0, "band_gap_eV": 0.0, "band_gap_with_spin_orbit_eV": 0.0, "magnetic_order": "none"}, "notes_on_the_results": {"notes": ["The structure was relaxed as a metal's, since r²SCAN leaves it no gap.", "The remaining notes are on the crystal's structure and ground state.", "r²SCAN puts ytterbium's filled 4f states too high, which often closes a gap. In that functional the crystal's electrons nearly fill whole bands, so the real one may well be a semiconductor.", "Spin–orbit coupling takes the ground state's density of states at the Fermi level from 0.15 to 0.00 per eV per atom."]}, "run_times": {"this_property": ["HSE06 single point (21 atoms, 4×4×4 k-mesh): 69 s on 16 vCPUs (AMD EPYC).", "HSE06 single point with band energies (21 atoms, 50 k-points, bands at 2 k-points): 2.0 min on 32 vCPUs (Intel Xeon).", "HSE06+SOC single point with band energies, 2 runs (21 atoms, 50 k-points, bands at 3 k-points): 36 to 38 min each on 32 vCPUs (AMD EPYC).", "Together these used 41 vCPU-hours."]}}